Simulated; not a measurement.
{"formula": "Hf2FeIr", "space_group": "P4/mmm", "property": "orbital make-up of the electronic states", "method": {"name": "r²SCAN, with Löwdin's projections of the states", "program": "our DFT code", "known_error": "In our tests on 61 crystals, our DFT code and VASP agreed within 0.05 eV on a centre and 1 point on a share nine times in ten, but another choice of orbitals often changes a share by 10 to 60% of itself, and typically moves a centre by 0.1 eV, or by 0.3 for an early metal's d and 0.7 for a metal's p."}, "notes": ["Our DFT code projects the states on free atoms' orbitals, made orthogonal by Löwdin's method, and our own script averages over energy, so counts and shares are approximate.", "A shell's centre is the mean energy of the middle 80% of its filled states, over all its element's atoms, and its marks are the means around their 10% and 90% points. Its count includes its share of the bonds, so a formally empty shell has one too.", "Energies are from the Fermi level, and states are counted down to −12 eV, or −17 for Hf 5d. A shell may have gaps between its marks, so its centre is a mean and needn't be a level. Weight in a distant band can pull a mark far out, and the centre too.", "Densities of states are of both spins, and are converged to about 5%, except beside narrow peaks and in dips. Those at the Fermi level are averaged over about 0.1 eV, so beside a steep edge they take in its tail.", "The rest of the states lies in shells that aren't named, such as most elements' outer s, or in no orbital, as between the atoms. Most metals' empty p shells aren't projected on, so their neighbours' counts and shares take in part of that weight.", "These states are calculated without spin–orbit coupling, which would split Hf 5d and Ir 5d.", "The remaining notes are on the crystal's structure and ground state.", "r²SCAN puts the magnetic metals Cr, Fe and Co too low in energy beside many of their compounds, so one that has been made can seem unstable, most of all where that element is among its competing phases.", "r²SCAN can give a metal moments that are too large, or that the real one lacks, and can choose the wrong order."], "caution": "The crystal's structure or ground state is in some doubt; see the notes after the results.", "values": {"filled_shells": {"Hf 5d": {"electrons_per_atom": 3.0, "centre_eV": -2.94, "lower_mark_eV": -5.2, "upper_mark_eV": -0.9}, "Fe 3d": {"electrons_per_atom": 6.9, "centre_eV": -1.77, "lower_mark_eV": -3.3, "upper_mark_eV": -0.7}, "Ir 5d": {"electrons_per_atom": 7.9, "centre_eV": -3.66, "lower_mark_eV": -5.2, "upper_mark_eV": -1.8}}, "states_at_the_fermi_level_per_eV_per_atom": 0.44, "mean_states_per_eV_per_atom_in_ranges_from_the_fermi_level": {"−1.5 to 0 eV": 0.8, "−0.3 to 0 eV": 0.43, "0 to 0.3 eV": 0.55, "0 to 1.5 eV": 0.71}, "shares_at_the_fermi_level_percent": {"Hf 5d": 38, "Ir 5d": 24, "Fe 3d": 20, "the rest": 18}, "states_at_the_fermi_level_per_eV_per_atom_of_its_element": {"Hf 5d": 0.34, "Fe 3d": 0.35, "Ir 5d": 0.42}}, "structure": {"cell": {"a": 3.201, "c": 6.466}, "sites": [["Hf", "2g", 0, 0, 0.2392], ["Fe", "1c", 0.5, 0.5, 0], ["Ir", "1d", 0.5, 0.5, 0.5]], "relaxed_in": "r²SCAN", "starting_structure": "a calculated one from the Open Quantum Materials Database"}, "ground_state": {"method": "r²SCAN", "program": "our DFT code", "energy_above_hull_meV_per_atom": 54, "magnetic_order": "ferromagnetic"}, "notes_on_the_results": {"notes": ["Within 1.5 eV of the Fermi level the density of states, per eV and atom and averaged over about 0.1 eV, is highest (1.60) at the lower end of that range. Within 1.5 eV of the Fermi level it is lowest (0.43) at −0.10 eV.", "The remaining notes are on the crystal's structure and ground state.", "Another structure of this formula, one from the Materials Project in space group Fm-3m, lies 38 meV per atom below the crystal."]}, "run_times": {"this_property": ["Our DFT code, r²SCAN single point with density of states (4 atoms, 726 k-points, 4,000-point k-mesh for the density of states, spin-polarised): 71 s on 4 vCPUs (Intel Xeon)."]}}